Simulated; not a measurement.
{"formula": "FeAsO4", "space_group": "P2_1/c", "property": "altermagnetism and spin splitting", "method": {"name": "r²SCAN+U (U = 2.5 eV on Fe)", "program": "dft", "known_error": "Its classing of a given order agreed with a second analysis for all 137 antiferromagnets in our tests, so it is as sure as the calculated order and structure."}, "notes": ["These values belong to the calculated collinear order, which may well not be the real one, and another order would have others.", "The remaining notes are on the crystal's structure and ground state.", "In our tests on oxides, the gap in r²SCAN with a U missed measured ones by 0.5 eV on average, and was about as often too wide as too narrow.", "r²SCAN+U can choose the wrong magnetic order, or give one to a crystal that really has none."], "caution": "The crystal's structure or ground state is in some doubt; see the notes after the results.", "structure": {"cell": {"a": 5.041, "b": 8.134, "c": 7.989, "beta": 113.26}, "sites": [["Fe", "4e", 0.0897, 0.0399, 0.3252], ["As", "4e", 0.349, 0.7021, 0.5746], ["O", "4e", 0.1336, 0.6257, 0.0243], ["O", "4e", 0.235, 0.5778, 0.3926], ["O", "4e", 0.3081, 0.2365, 0.367], ["O", "4e", 0.3272, 0.604, 0.7529]], "relaxed_in": "r²SCAN+U (U = 2.5 eV on Fe)", "starting_structure": "a measured one from the Crystallography Open Database"}, "values": {"is_altermagnet": false, "largest_spin_moment_within_a_sphere_μB": 3.9, "best_other_order_less_best_altermagnet_meV_per_magnetic_atom": -11}, "measured": ["Measured: ordered moment 4.01 μB (for Fe, 4.2 K, time-of-flight neutron powder diffraction)."], "ground_state": {"method": "r²SCAN+U", "program": "dft", "energy_above_hull_meV_per_atom": 0, "magnetic_order": "antiferromagnetic"}, "notes_on_the_results": {"notes": ["In the calculated order, spins are opposed in all of the Fe–Fe pairs at 3.32 Å and in all at 4.03 Å. The real crystal's pattern can be another.", "It isn't an altermagnet, since an inversion takes one spin's atoms to the other's, which makes the two spins' bands the same at every k-point. Of the orders that were searched, the best altermagnet lies 11 meV per Fe higher. That compares the best order of each sort on the structure and k-points of the search's rougher runs, and so leaves out what each gains by relaxing.", "The remaining notes are on the crystal's structure and ground state.", "A non-collinear magnetic order, of which none was calculated, is likely to be lower."]}}